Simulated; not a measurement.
{"formula": "KSmP4O12", "space_group": "C2/c", "property": "effective masses", "method": {"name": "r²SCAN without spin–orbit coupling or phonons, as the bare bands' conductivity masses, averaged over each edge's carriers at 300 K", "program": "Our DFT code and BoltzTraP2 26.3.1"}, "notes": ["A carrier's mass is the harmonic mean over directions.", "The distance to the next band is the least at one k-point, among the states within 0.1 eV of the edge.", "Real 4f levels, which are left out, can lie within the gap, and then take the place of a band edge.", "Values are capped at 50 mₑ. A heavier mass is only rough, and the interpolation's noise can make it far too light.", "The remaining notes are on the crystal's structure and ground state.", "Sm is calculated as trivalent, with its 4f electrons held in the core, so their moment and levels are left out. Its PAW file is pslibrary's, regenerated with an added f projector that was set by agreement with VASP.", "Sm's empty 4f level may really lie below the conduction band, and narrow the gap.", "The gap in r²SCAN is usually too narrow, unless a real 4f level lies inside it."], "caution": "Some of these results are doubtful; see the notes after them.", "values": {"electron_mass_mₑ": 0.53, "electron_masses_by_direction_mₑ": {"along b": 0.5, "at 14° from a": 0.53, "at 14° from the normal to the ab plane": 0.56}, "electron_density_of_states_mass_mₑ": 0.52, "effective_density_of_conduction_states_at_300_K_per_cm3": 9.5e+18, "conduction_bottom_at": "Γ", "distance_to_the_next_conduction_band_eV": 0.37, "hole_mass_mₑ": 7.2, "hole_masses_by_direction_mₑ": {"at 2° from c": 2.6, "at 2° from the normal to the bc plane": 45, "along b": "over 50"}, "hole_density_of_states_mass_mₑ": 8.7, "effective_density_of_valence_states_at_300_K_per_cm3": 6.5e+20, "valence_top_at": "Γ", "distance_to_the_next_valence_band_eV": 0.03}, "structure": {"cell": {"a": 7.866, "b": 12.402, "c": 10.566, "beta": 110.7}, "sites": [["K", "4e", 0, 0.1838, 0.25], ["Sm", "4e", 0, 0.8804, 0.25], ["P", "8f", 0.0422, 0.3287, 0.9996], ["P", "8f", 0.2172, 0.4772, 0.4402], ["O", "8f", 0.0595, 0.2437, 0.5974], ["O", "8f", 0.0691, 0.4278, 0.9132], ["O", "8f", 0.0932, 0.3728, 0.4281], ["O", "8f", 0.151, 0.0135, 0.4184], ["O", "8f", 0.2112, 0.2988, 0.1133], ["O", "8f", 0.2192, 0.0259, 0.6757]], "relaxed_in": "r²SCAN", "starting_structure": "a measured one from the Crystallography Open Database"}, "ground_state": {"method": "r²SCAN", "program": "our DFT code", "energy_above_hull_meV_per_atom": 0, "magnetic_order_without_4f_moments": "none"}, "notes_on_the_results": {"notes": ["Holes, whose edge lies at Γ: 2.65 mₑ at 2° from c, 44.6 at 2° from the normal to the bc plane and 55 along b, with a harmonic mean of 7.18. Their density-of-states mass, with all bands and valleys, is 8.72 mₑ. At the edge's own wavevector, the next band lies 0.20 eV lower. Among the states within 0.1 eV of the edge, that vertical distance falls to about 0.03 eV."], "on_the_method": {"known_error": "We have no test on bands as narrow as its holes', whose masses depend strongly on the functional, and whose real carriers often hop as small polarons."}}, "run_times": {"this_property": ["Our DFT code, r²SCAN single point with band energies, 5 runs (36 atoms, 3×3×3 k-mesh): from 16 s (bands at 42 k-points) to 46 s (bands at 320 k-points) on 16 vCPUs (AMD EPYC), summing to 3.0 min.", "BoltzTraP2, band interpolation and Boltzmann transport (36 atoms, 7 bands, 506 irreducible k-points): 5 s on 4 vCPUs (Intel Xeon).", "Together these used 48 vCPU-minutes."]}}